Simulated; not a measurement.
{"formula": "RbPbTbCl6", "space_group": "P-31c", "property": "refractive index and optical absorption", "method": {"name": "r²SCAN+rVV10 by independent particles, moved to HSE06's gap, without excitons, local fields, phonons or spin–orbit coupling", "program": "our DFT code", "known_error": "We have no test with 4f electrons held in the core, and in our tests on 54 other crystals with direct gaps over 1.2 eV, it missed the refractive index measured below the gap by 3% on average."}, "notes": ["The onsets share the error of HSE06's gap. In our tests on ten halides of Tl or Pb, HSE06 without spin–orbit coupling missed the measured gap by 0.3 eV on average, either way.", "Coordinates of k are in the reciprocal axes of the conventional cell.", "The remaining notes are on the crystal's structure and ground state.", "Tb is calculated as trivalent, with its 4f electrons held in the core, so their moment and levels are left out. Its PAW file is pslibrary's, regenerated with an added f projector that was set by agreement with VASP.", "The gap in r²SCAN+rVV10 is usually too narrow, but the 4f levels that are left out, above all Pr's and Tb's, can really lie inside a wide gap, and make the real one narrower still."], "values": {"refractive_index_at_long_wavelengths": 1.75, "electronic_permittivity": 3.05, "refractive_index_at_589_nm": 1.78, "refractive_index_at_589_nm_by_polarisation": {"across c": 1.8, "along c": 1.75}, "birefringence_at_long_wavelengths": 0.045, "birefringence_at_589_nm": 0.051, "abbe_number": 29, "onset_of_direct_absorption_at_1_per_μm_eV": 5.75, "onset_above_band_gap_eV": 0.14, "onset_of_direct_absorption_at_10_per_μm_eV": 5.75, "direct_absorption_at_589_nm_per_μm": 0, "efficiency_of_an_ideal_solar_cell_0.5_μm_thick_by_direct_absorption_percent": 0.0}, "structure": {"cell": {"a": 7.31, "c": 13.112}, "sites": [["Rb", "2b", 0, 0, 0], ["Pb", "2c", "1/3", "2/3", 0.25], ["Tb", "2d", "2/3", "1/3", 0.25], ["Cl", "12i", 0.0239, 0.3845, 0.6333]], "relaxed_in": "r²SCAN+rVV10", "starting_structure": "a calculated one from the Alexandria database"}, "ground_state": {"method": "r²SCAN+rVV10", "program": "our DFT code", "energy_above_hull_meV_per_atom": 56, "magnetic_order_without_4f_moments": "none"}, "notes_on_the_results": {"notes": ["Every transition is moved up by 0.63 eV, which makes the least direct gap 5.75 eV, as in HSE06. The band gap in HSE06 is 5.61 eV, and without phonons nothing is absorbed between the two.", "The transition across r²SCAN+rVV10's least direct gap, at a point near k = (0.35, 0.28, 0.29), is allowed: its Kane energy 2|p|²/m is 1.81 eV, as a mean over polarisations (2.3 across c and 0.83 along c). Several states lie at each end, and the Kane energy is summed over those at one end.", "Up to 13 eV, the mean ε₂, smoothed by 0.1 eV, has peaks of 6.2 at 6.0 eV, 6.1 at 7.3 eV, 3.1 at 9.3 eV and 2.9 at 12.3 eV.", "With Pb, spin–orbit coupling could lower the edge by anything from almost nothing to about 1.2 eV, and no value from this spectrum is corrected for that. The 4f electrons of Tb are held in the core, so every transition from or to them is missing, and the real crystal can absorb light below these onsets."]}, "run_times": {"this_property": ["Our DFT code, HSE06 single point with band energies (18 atoms, 12 k-points, bands at 6 k-points): 4.7 min on 16 vCPUs (Intel Xeon).", "Our DFT code, r²SCAN+rVV10 single point with independent-particle optics (18 atoms, 48 k-points, 190 bands, k·p interpolation between the k-points): 2.7 min on 4 vCPUs (Intel Xeon).", "Our DFT code, r²SCAN+rVV10 single point with independent-particle optics (18 atoms, 48 k-points, 1 k-point for the optics, 66 empty bands): 75 s on 4 vCPUs (Intel Xeon).", "Together these used 91 vCPU-minutes."]}}